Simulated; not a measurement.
{"formula": "CaAs2", "space_group": "Pnma", "property": "optical response and colour of a metal", "method": {"name": "r²SCAN", "program": "dft", "known_error": "In our tests on 21 metals, its reflectance near 633 nm missed the measured one by 4 percentage points in the median, but by 19 to 28 in copper, TiN and AuAl₂, and in an earlier test by 38 in VN."}, "notes": ["The spectrum is that of independent particles, without local fields or spin–orbit coupling. The free electrons' damping isn't calculated, but taken as 0.1 eV. The transitions between bands are smeared by 0.1 eV, and their lifetimes, which would smooth peaks and dips, are left out.", "A reflectance is a flat surface's at normal incidence, and the colour is that of its mirror reflection in daylight. They and ε are means over polarisations. The film is free-standing and has that mean ε, and the sunlight is AM1.5G. The sphere is far smaller than the wavelength, and a value for a range is a mean over photon energy."], "caution": "Some of these results are doubtful; see the notes after them.", "values": {"unscreened_plasma_energy_of_free_electrons_eV": null, "polarisation_of_plasmon_and_onset": "none, as they are those of the mean ε", "lowest_plasmon_eV": null, "interband_onset_eV": null, "reflectance_percent": {"450 nm": 42, "550 nm": 38, "633 nm": 38, "650 nm": 38}, "permittivity_at_633_nm": {"ε1": 13, "ε2": 9.6}, "interband_ε2": {"0.5 eV": 7.1, "0.75 eV": 6.7, "1 eV": 8.5, "1.25 eV": 6.8, "1.5 eV": 7.5, "2 eV": 9.6, "3 eV": 16, "5 eV": 11}, "colour_CIELAB": {"L*": 69, "a*": 1, "b*": -4, "C*": 4}, "sunlight_absorbed_by_an_opaque_piece_percent": 61, "daylight_through_a_10_nm_film_percent": 34, "width_of_hyperbolic_range_eV": 0.0, "absorption_of_a_small_sphere_in_water_um2_per_um3": {"400 to 700 nm": 7.5, "700 to 1350 nm": 3.0}, "mean_interband_ε2_from_800_to_2500_nm": 7.3}, "structure": {"cell": {"a": 6.981, "b": 3.752, "c": 10.6}, "sites": [["Ca", "4c", 0.194, 0.25, 0.1219], ["As", "4c", 0.1407, 0.25, 0.4124], ["As", "4c", 0.1571, 0.25, 0.8293]], "relaxed_in": "r²SCAN", "starting_structure": "a calculated one from the Alexandria database"}, "ground_state": {"method": "r²SCAN", "program": "dft", "energy_above_hull_meV_per_atom": 21, "magnetic_order": "none"}, "notes_on_the_results": {"notes": ["In this method it is a semimetal, whose few free carriers depend on how the Fermi level is smeared. Their plasma energy comes out about 1.1 eV (0.7 along a, 1.7 along b and 0.5 along c), which is too rough to count as a value, and the plasmon gets none either.", "Up to 8 eV, the mean ε₂ of the transitions between bands has local peaks of 17 at 3.5 eV and 15 at 4.4 eV. It is already over 1 at 0.3 eV, the lowest energy that is looked at, so no onset is given.", "At 633 nm, depending on the polarisation, it reflects 38% along a, 42% along b and 34% along c, a contrast of 8 points.", "The absorption of a small sphere of it in water has no strong, clear peak between 0.5 and 5 eV, but rises to 48 μm² per μm³ by 5 eV. The sphere's plasmon needs ε₁ near −3.5 and a small ε₂.", "From 3.51 eV to 4.15 eV, ε₁ is negative for one polarisation and positive for another, and that is the widest of several such stretches. But to count as hyperbolic it has to be larger in size than ε₂ in both, and no such range is 0.05 eV wide. Within that stretch it comes nearest at 3.96 eV, where ε is 1.6 + 14i along a, −4.5 + 15i along b and 4.0 + 11i along c.", "The remaining notes are on the crystal's structure and ground state.", "The ground state's bands, in r²SCAN, touch or overlap only slightly, and that functional can close a real gap."]}, "run_times": {"this_property": ["r²SCAN single point with independent-particle optics (12 atoms, 216 k-points, 108-point k-mesh for the optics, 179 bands, k·p interpolation between the k-points): 2.1 min on 4 vCPUs (AMD EPYC)."]}}